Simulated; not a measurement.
{"material": "amorphous SiO₂/largely crystalline HfO₂ with an oxide layer of 75% Ta and 25% Nb", "family": "dipole layers between amorphous silica and largely crystalline hafnia", "design": {"dopant": "Ta", "codopant": "Nb", "share": 25}, "added_cations_1e14_per_cm2": {"Nb": 1.81, "Ta": 5.44}, "method": "Learned potentials made this structure. NEP89 quenched the two films, and PET-MAD relaxed them, and then, with every mass set to 25 u, melted the middle of the stack at 5000 K, held it at 3200 K for 4.5 ps, cooled it to 1400 K in 9 ps and then to 100 K, and relaxed it. r²SCAN at 500 eV (PAW, Γ point, dipole correction) then relaxed it for up to 12 steps, towards 0.12 eV/Å. Atoms tagged 0 stayed where the potentials put them, and those tagged 2 moved as one body. The undoped stacks' and crystalline oxides' values were calculated beforehand in the DFT code, with the same PAW files. A threshold shift is the vacuum step of a blank, which is the same stack with a layer of HfO₂, less this stack's.", "check_against_measurements": "This method missed its check: for six elements, differences between mean shifts were 0.32 V off, where 0.25 was allowed and predicting no change gives 0.44. That supports a large change's direction, and not its size. The other quantities are unchecked. No measured shift was compared for Nb.", "limits": "There is no silicon channel, gate metal or fixed charge, and the layer was put at the interface by hand. The potentials have no explicit long-range electrostatics. PET-MAD's energies favour large dipoles more than r²SCAN's do, so it probably exaggerates differences between layers. The slab's free faces can set its gap. The melt's height is fixed by an assumed volume for each oxide, which the added thickness mostly repeats.", "note": "This is one small glass. Its step scatters from glass to glass by 0.6 to 1.2 V, depending on the layer, so only the mean of many is a prediction. A state's shares are as the DFT code divides it among the atoms, and another division would give other shares.", "zero_of_the_shifts": "The blank only adds HfO₂ to HfO₂, which should shift nothing, yet its vacuum step lies 0.26 ± 0.05 V from that of the stack with no layer, for an unknown cause. So the zero of these shifts is unsure by about that much, and those from the blank were mostly more negative than the measured ones. This layer's mean shift is negative from the blank and positive from the stack with no layer, so the calculation doesn't show which way it moves a threshold.", "threshold_shift_of_all_cells_V": {"mean": -0.196, "standard_error": 0.076, "cells": 127, "mean_from_the_stack_with_no_layer": 0.067}, "r2SCAN": {"vacuum_step_hafnia_less_silica_eV": -1.687, "slab_gap_eV": 3.863, "highest_filled_state_shares": {"O": 0.96, "Si": 0.0, "Hf": 0.04, "Nb": 0.0, "Ta": 0.0}, "lowest_empty_state_shares": {"O": 0.33, "Si": 0.01, "Hf": 0.05, "Nb": 0.41, "Ta": 0.2}, "threshold_shift_V": -0.257, "largest_force_left_eV_per_angstrom": 0.113, "dopants": {"Nb": {"effective_coordination_number": 4.16, "oxygen_bond_angstrom": 1.886, "share_of_its_oxygens_on_Si": 0.11, "share_of_its_oxygens_on_Hf": 0.56}, "Ta": {"effective_coordination_number": 4.69, "oxygen_bond_angstrom": 1.917, "share_of_its_oxygens_on_Si": 0.35, "share_of_its_oxygens_on_Hf": 0.26}}, "Si_O_Si_bridges": 43, "oxygens_on_one_Si": 10, "O_O_bonds": 0}, "structure_from_the_learned_potentials": {"cell_angstrom": [10.5, 10.5, 30.0], "elements": "O O O O O Si Si O Si Si Si Si O O O O O O Si O O O Si O Si Si O Si Si O O O O O O Si O O O O Si O O O O Si Si Si O O O Si Si Si O O O O O O O Si O O O Si O O Si Si O O Hf Hf O Hf Hf O Hf O O O O O Hf O O O O Hf O O Hf Hf Hf Hf Hf O Hf O O Hf Hf O O O O O O O O Hf O O Hf O Hf O O O O O Hf O O Hf O O O O O Hf O O O O Hf O Hf O O O Hf O O Nb O O O Ta O Ta O O O O Ta O O Nb O O Ta O O O O O O O Ta Ta", "tags": "1110001010101101001111000100110001011100111010110101001111011100011100002121211222111211111221211111222121112222222222212111111221222111211212221111111111111111111111111111", "positions_angstrom": [[7.596, 0.627, 10.026], [1.384, 7.843, 9.88], [10.079, 8.361, 12.671], [3.056, 2.138, 5.366], [9.836, 2.84, 7.659], [6.588, 8.017, 8.616], [9.222, 7.91, 11.365], [6.633, 6.939, 7.412], [2.866, 8.251, 9.415], [5.746, 5.693, 6.924], [5.757, 3.422, 11.49], [9.728, 3.36, 6.105], [9.323, 9.223, 10.437], [1.979, 2.685, 11.653], [7.892, 8.933, 8.461], [2.809, 0.342, 11.095], [4.562, 0.267, 6.534], [6.863, 2.815, 7.599], [6.502, 6.563, 11.482], [2.336, 4.36, 13.543], [6.852, 2.318, 11.952], [6.444, 7.213, 10.0], [1.737, 2.535, 6.2], [1.404, 1.349, 7.276], [3.181, 6.99, 6.779], [0.741, 6.35, 10.053], [0.522, 5.616, 8.608], [4.098, 9.515, 7.4], [8.453, 2.319, 15.348], [3.841, 9.3, 13.064], [2.936, 9.624, 8.552], [5.341, 8.984, 8.289], [10.031, 4.957, 6.23], [0.342, 0.581, 12.054], [1.696, 6.51, 6.378], [1.459, 1.26, 11.118], [3.861, 8.522, 10.654], [2.863, 6.892, 13.346], [3.284, 7.019, 8.414], [5.412, 4.876, 8.285], [4.025, 9.885, 11.55], [0.7, 1.556, 9.72], [6.414, 4.93, 11.487], [1.871, 3.975, 6.968], [4.454, 3.265, 12.457], [6.883, 3.196, 6.004], [1.763, 5.754, 12.937], [2.91, 2.951, 12.961], [3.531, 8.483, 6.278], [2.744, 1.692, 13.972], [0.426, 2.668, 5.244], [4.24, 7.739, 13.39], [5.512, 3.273, 8.399], [0.095, 1.511, 8.232], [9.737, 6.609, 10.571], [7.869, 7.278, 12.085], [1.57, 5.658, 11.288], [0.33, 6.094, 13.639], [6.562, 4.777, 5.875], [5.496, 0.063, 11.473], [8.065, 0.066, 12.553], [8.598, 10.101, 9.28], [9.449, 0.382, 8.134], [4.343, 6.039, 6.199], [8.344, 2.953, 5.397], [6.999, 0.745, 11.55], [5.39, 2.962, 9.967], [5.279, 7.061, 12.375], [0.892, 5.282, 7.07], [4.426, 1.811, 6.157], [4.299, 2.592, 7.58], [5.72, 2.302, 5.309], [7.342, 1.814, 24.326], [0.064, 2.567, 20.601], [2.089, 0.67, 24.745], [0.358, 8.104, 20.704], [3.842, 1.82, 24.325], [5.5, 9.49, 21.027], [8.702, 0.812, 18.391], [2.086, 5.924, 24.753], [0.339, 3.073, 22.747], [9.089, 8.363, 24.694], [8.443, 7.587, 18.684], [8.875, 5.268, 17.417], [3.826, 2.762, 20.556], [5.594, 0.67, 24.748], [3.754, 1.359, 19.0], [5.842, 7.111, 20.504], [2.415, 4.292, 20.999], [7.154, 3.058, 20.732], [8.95, 9.103, 14.672], [0.337, 5.599, 22.938], [3.837, 7.074, 24.323], [2.009, 0.278, 19.186], [9.09, 9.731, 23.216], [5.588, 5.591, 19.303], [7.558, 8.408, 20.563], [4.268, 4.012, 18.824], [9.17, 5.432, 19.498], [9.028, 4.13, 21.172], [9.087, 5.922, 24.756], [0.338, 1.816, 24.326], [5.591, 9.735, 23.22], [5.669, 1.715, 20.552], [5.589, 5.926, 24.752], [1.984, 9.526, 21.073], [5.945, 3.836, 16.442], [0.27, 4.123, 19.424], [7.342, 0.348, 22.928], [5.589, 3.112, 24.7], [9.09, 3.108, 24.708], [2.088, 9.737, 23.217], [2.086, 8.365, 24.689], [0.338, 8.325, 22.736], [7.34, 7.071, 24.325], [0.338, 0.352, 22.93], [9.089, 4.481, 23.233], [7.349, 3.071, 22.747], [5.585, 8.366, 24.695], [0.704, 9.045, 18.85], [3.84, 8.326, 22.737], [1.975, 1.764, 20.689], [1.978, 5.453, 19.435], [2.06, 6.961, 20.9], [3.743, 2.742, 16.083], [5.354, 0.004, 19.185], [9.07, 6.88, 20.936], [7.344, 8.32, 22.738], [3.838, 5.598, 22.94], [0.124, 1.132, 19.08], [3.843, 0.352, 22.932], [5.589, 4.486, 23.23], [2.091, 3.111, 24.7], [7.373, 9.995, 19.301], [1.954, 0.665, 17.03], [7.31, 4.484, 19.287], [0.337, 7.073, 24.322], [5.445, 4.296, 21.089], [3.802, 8.055, 20.612], [9.088, 0.665, 24.746], [9.237, 9.45, 21.118], [7.341, 5.598, 22.939], [2.086, 4.484, 23.229], [3.841, 3.074, 22.743], [5.127, 7.875, 14.764], [4.458, 7.883, 16.516], [3.885, 6.008, 16.126], [4.545, 0.388, 15.59], [3.595, 9.356, 19.143], [3.735, 4.364, 16.966], [0.338, 6.633, 19.014], [2.554, 0.249, 15.375], [6.32, 1.272, 17.781], [6.175, 6.201, 17.43], [6.975, 1.658, 14.998], [5.485, 8.945, 17.582], [9.807, 10.434, 13.511], [8.766, 2.101, 16.912], [0.992, 10.11, 14.496], [9.94, 8.155, 17.704], [9.279, 9.772, 17.229], [2.033, 4.642, 17.546], [5.551, 1.844, 16.187], [7.949, 6.492, 14.967], [10.469, 7.375, 16.046], [8.268, 3.889, 15.08], [3.736, 6.579, 19.009], [9.526, 1.565, 14.414], [2.964, 8.855, 16.062], [8.616, 1.829, 20.191], [9.542, 7.34, 14.409], [7.462, 5.187, 16.296]]}, "structure_after_r2SCAN": {"cell_angstrom": [10.5, 10.5, 30.0], "elements": "O O O O O Si Si O Si Si Si Si O O O O O O Si O O O Si O Si Si O Si Si O O O O O O Si O O O O Si O O O O Si Si Si O O O Si Si Si O O O O O O O Si O O O Si O O Si Si O O Hf Hf O Hf Hf O Hf O O O O O Hf O O O O Hf O O Hf Hf Hf Hf Hf O Hf O O Hf Hf O O O O O O O O Hf O O Hf O Hf O O O O O Hf O O Hf O O O O O Hf O O O O Hf O Hf O O O Hf O O Nb O O O Ta O Ta O O O O Ta O O Nb O O Ta O O O O O O O Ta Ta", "tags": "1110001010101101001111000100110001011100111010110101001111011100011100002121211222111211111221211111222121112222222222212111111221222111211212221111111111111111111111111111", "positions_angstrom": [[7.554, 0.666, 9.995], [1.356, 7.869, 9.843], [10.045, 8.456, 12.676], [3.056, 2.138, 5.366], [9.836, 2.84, 7.659], [6.588, 8.017, 8.616], [9.201, 7.974, 11.374], [6.633, 6.939, 7.412], [2.852, 8.252, 9.407], [5.746, 5.693, 6.924], [5.706, 3.472, 11.49], [9.728, 3.36, 6.105], [9.286, 9.289, 10.452], [1.952, 2.748, 11.63], [7.892, 8.933, 8.461], [2.773, 0.38, 11.082], [4.562, 0.267, 6.534], [6.863, 2.815, 7.599], [6.479, 6.606, 11.502], [2.266, 4.442, 13.539], [6.791, 2.357, 11.949], [6.427, 7.243, 10.015], [1.737, 2.535, 6.2], [1.404, 1.349, 7.276], [3.181, 6.99, 6.779], [0.701, 6.386, 10.04], [0.522, 5.616, 8.608], [4.098, 9.515, 7.4], [8.325, 2.48, 15.319], [3.815, 9.356, 13.045], [2.936, 9.624, 8.552], [5.341, 8.984, 8.289], [10.031, 4.957, 6.23], [0.308, 0.664, 12.067], [1.696, 6.51, 6.378], [1.437, 1.313, 11.12], [3.825, 8.537, 10.658], [2.818, 6.967, 13.332], [3.284, 7.019, 8.414], [5.412, 4.876, 8.285], [3.986, 9.918, 11.528], [0.682, 1.578, 9.719], [6.38, 4.973, 11.498], [1.871, 3.975, 6.968], [4.402, 3.35, 12.459], [6.883, 3.196, 6.004], [1.697, 5.844, 12.947], [2.852, 3.04, 12.951], [3.531, 8.483, 6.278], [2.675, 1.791, 13.964], [0.426, 2.668, 5.244], [4.201, 7.803, 13.393], [5.512, 3.273, 8.399], [0.095, 1.511, 8.232], [9.7, 6.686, 10.543], [7.857, 7.314, 12.098], [1.502, 5.721, 11.304], [0.271, 6.196, 13.664], [6.562, 4.777, 5.875], [5.456, 0.092, 11.429], [7.998, 0.124, 12.531], [8.565, 10.131, 9.27], [9.449, 0.382, 8.134], [4.343, 6.039, 6.199], [8.344, 2.953, 5.397], [6.942, 0.795, 11.514], [5.356, 2.988, 9.97], [5.266, 7.109, 12.409], [0.892, 5.282, 7.07], [4.426, 1.811, 6.157], [4.299, 2.592, 7.58], [5.72, 2.302, 5.309], [7.172, 2.034, 24.334], [-0.097, 2.791, 20.6], [1.919, 0.89, 24.753], [0.195, 8.325, 20.713], [3.671, 2.04, 24.333], [5.321, 9.718, 21.028], [8.558, 1.003, 18.39], [1.916, 6.144, 24.761], [0.168, 3.293, 22.754], [8.919, 8.583, 24.702], [8.282, 7.801, 18.696], [8.698, 5.477, 17.426], [3.667, 2.978, 20.561], [5.423, 0.89, 24.756], [3.594, 1.576, 19.019], [5.689, 7.338, 20.507], [2.253, 4.514, 20.998], [6.993, 3.282, 20.741], [8.87, 9.214, 14.646], [0.166, 5.819, 22.946], [3.666, 7.294, 24.331], [1.845, 0.495, 19.206], [8.919, 9.951, 23.224], [5.423, 5.81, 19.323], [7.402, 8.626, 20.564], [4.112, 4.23, 18.838], [9.006, 5.652, 19.51], [8.864, 4.348, 21.18], [8.916, 6.142, 24.764], [0.168, 2.036, 24.334], [5.42, 9.955, 23.228], [5.516, 1.944, 20.545], [5.418, 6.146, 24.76], [1.823, 9.746, 21.081], [5.797, 4.013, 16.418], [0.108, 4.348, 19.433], [7.171, 0.568, 22.936], [5.418, 3.332, 24.708], [8.92, 3.328, 24.716], [1.918, 9.957, 23.224], [1.915, 8.585, 24.697], [0.168, 8.545, 22.744], [7.169, 7.291, 24.333], [0.168, 0.572, 22.938], [8.918, 4.701, 23.241], [7.178, 3.291, 22.755], [5.415, 8.586, 24.703], [0.536, 9.26, 18.862], [3.669, 8.546, 22.744], [1.809, 1.991, 20.7], [1.819, 5.667, 19.433], [1.89, 7.178, 20.9], [3.597, 2.914, 16.09], [5.194, 0.215, 19.181], [8.912, 7.094, 20.95], [7.173, 8.54, 22.746], [3.668, 5.818, 22.948], [-0.032, 1.355, 19.083], [3.672, 0.572, 22.94], [5.419, 4.706, 23.238], [1.92, 3.331, 24.708], [7.218, 10.207, 19.306], [1.831, 0.819, 17.056], [7.147, 4.719, 19.306], [0.167, 7.293, 24.33], [5.281, 4.523, 21.099], [3.634, 8.284, 20.617], [8.917, 0.885, 24.754], [9.074, 9.675, 21.123], [7.17, 5.818, 22.947], [1.916, 4.704, 23.237], [3.67, 3.294, 22.751], [5.054, 7.967, 14.785], [4.364, 8.03, 16.53], [3.682, 6.193, 16.119], [4.436, 0.541, 15.606], [3.429, 9.57, 19.143], [3.594, 4.546, 16.962], [0.174, 6.851, 19.01], [2.444, 0.386, 15.413], [6.173, 1.472, 17.775], [5.968, 6.364, 17.42], [6.842, 1.843, 14.972], [5.341, 9.119, 17.615], [9.722, 10.567, 13.508], [8.648, 2.241, 16.878], [0.873, 10.263, 14.542], [9.791, 8.341, 17.703], [9.135, 9.954, 17.221], [1.895, 4.816, 17.562], [5.418, 2.019, 16.166], [7.82, 6.664, 14.977], [10.334, 7.523, 16.063], [8.161, 4.066, 15.098], [3.578, 6.799, 19.037], [9.384, 1.72, 14.364], [2.877, 9.017, 16.038], [8.448, 2.071, 20.159], [9.453, 7.448, 14.399], [7.31, 5.362, 16.279]]}, "run_times": ["melt and quench of 2 cells with the learned potential PET-MAD, 64 runs (172 atoms): 3,466 to 6,627 s each on 4 vCPUs (AMD EPYC, Intel Xeon).", "r²SCAN relaxation, 128 runs (172 atoms): 137 to 808 s each on 16 vCPUs (AMD EPYC, Intel Xeon).", "HSE06 single point, 4 runs (172 atoms): 474 to 618 s each on 16 vCPUs (AMD EPYC)."]}